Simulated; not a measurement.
{"formula": "CuAlSnSe4", "space_group": "I-4", "property": "point defect", "of": {"defect": "Co on Sn's site"}, "method": {"name": "HSE06 supercell at one k-point, with the atoms held where r²SCAN+rVV10 left them after a search in PBEsol, and corrected for its size", "program": "VASP 6.6.1, with our DFT code for the band gap and the permittivities, and pydefect 0.10.1 for the correction", "known_error": "Twelve levels of V to Ni in five semiconductors, none an oxide or halide, lay 0.2 eV too near the valence band on average and up to 0.75."}, "notes": ["Charges from +1 to −3 were calculated, in a supercell of 56 atoms whose images lie 11.1 Å apart. There, at one mean-value k-point, away from Γ, VASP relaxed 23 defect structures with PBEsol, and then, with r²SCAN+rVV10, the best at each charge that the defect held. A relaxation stops, often at its first step in the second functional, once it is predicted to gain under 4 meV more in the first or 8 meV in the second, and that gain is counted. One that runs out of steps may have up to 50 meV left. The size correction (after Kumagai and Oba) uses a static permittivity of 10.0 to 11.6 by axis.", "Where Co has a partly filled d or f shell, its levels are less sure, since its structures and spins come from semilocal functionals, and a hybrid too can misplace such a shell.", "Only the nearest neighbours are listed, so longer bonds may be left out.", "The remaining notes are on the crystal's structure and ground state.", "r²SCAN+rVV10 puts Cu's and Ag's filled d levels too high, so such a compound's gap is typically 0.6 to 1.1 eV too narrow, and can close."], "caution": "Some of these results are doubtful; see the notes after them.", "values": {"host_band_gap_eV": 1.59, "stable_charges": [0, -1, -2], "transition_levels": [{"charges": "0/-1", "above_valence_band_eV": null, "below_conduction_band_eV": null}, {"charges": "-1/-2", "above_valence_band_eV": 0.71, "below_conduction_band_eV": 0.88}]}, "structure": {"cell": {"a": 5.561, "c": 11.12}, "sites": [["Cu", "2a", 0, 0, 0], ["Al", "2b", 0, 0, 0.5], ["Sn", "2c", 0, 0.5, 0.25], ["Se", "8g", 0.2257, 0.2719, 0.6244]], "relaxed_in": "r²SCAN+rVV10", "starting_structure": "a calculated one from the Materials Project"}, "ground_state": {"method": "r²SCAN+rVV10", "program": "our DFT code", "energy_above_hull_meV_per_atom": 11, "magnetic_order": "none"}, "notes_on_the_results": {"notes": ["VASP then ran HSE06 on four of the defect's structures and on the perfect cell, with the atoms held. Those are the states that were stable in r²SCAN or might become so, with any other spin that lay lowest in PBEsol but that neither of the two could hold, and the hybrid hasn't tested any other charge. The valence-band top is the perfect cell's highest level, moved by r²SCAN's step from its k-point to the true top, and the gap of 1.6 eV is HSE06's by our DFT code. These values leave out spin–orbit coupling, which narrows the ground state's gap by 0.04 eV.", "A carrier is widely spread in the hybrid. In so small a cell its exchange with itself and the size correction then make its level too deep, so that isn't settled. In our tests such acceptors came out 0.15 to 0.35 eV deeper than measured.", "As the Fermi level rises through the gap, the defect's charge goes from 0 to −1, then −2. (0/−1) isn't settled, and came out 0.12 eV above the valence-band top and 1.46 eV below the conduction-band bottom. (−1/−2) lies 0.71 eV above the valence-band top and 0.88 eV below the conduction-band bottom. No positive state was found to be stable in the gap.", "Counting from the valence-band top, the study from r²SCAN+rVV10's energies, in the same gap, has (+1/0) at 0.25 eV; (0/−1) at 0.53 eV; (−1/−2) at 1.20 eV.", "At a charge of −1, with four unpaired electrons and 76% of the atoms' spin on one Co, it has 4 Se at 2.36 Å, where Sn had 4 Se at 2.56 Å. At a charge of −2, with three unpaired electrons and 92% of the atoms' spin on one Co, it has 4 Se at 2.40 Å, where Sn had 4 Se at 2.56 Å. At a charge of 0, with five unpaired electrons and 62% of the atoms' spin on one Co, it has 4 Se at 2.35 Å, where Sn had 4 Se at 2.56 Å.", "At a charge of 0, HSE06 leaves a force of 0.8 eV/Å, net of any in the perfect cell, on an atom, so that state might gain up to some tenths of an eV by relaxing. At a charge of 0 a carrier has a wide orbital, which in so small a cell gains up to 0.10 eV too much by exchange with itself, so it may be bound that much less."]}, "run_times": {"this_property": ["Our DFT code, r²SCAN single point, 2 runs (7 atoms): 9 s (4×4×4 k-mesh) and 14 s (245 k-points) on 4 vCPUs (AMD EPYC).", "Our DFT code, r²SCAN single point with band energies, 2 runs (7 atoms, 128 k-points): 9 s (bands at 3 k-points) and 23 s (bands at 126 k-points) on 4 vCPUs (AMD EPYC).", "Our DFT code, HSE06 single point with band energies (7 atoms, 5×5×5 k-mesh, bands at 2 k-points): 74 s on 16 vCPUs (Intel Xeon).", "Our DFT code, r²SCAN single point with band energies (7 atoms, 128 k-points, bands at 4 k-points): 13 s on 4 vCPUs (Intel Xeon).", "Our DFT code, r²SCAN DFPT Γ-point phonons, permittivity and Born charges with their ground state (7 atoms, 128 k-points, 432-point k-mesh for the density and further k-points of its own for the field's response): 2.2 min on 16 vCPUs (Intel Xeon).", "pydefect, finite-size charge corrections, 28 runs: 1 to 3 s each on 4 vCPUs (AMD EPYC), summing to 58 s.", "Its runs, timed or not, include those on the perfect crystal, and the semilocal search for the defect's structures."]}}